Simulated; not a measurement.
{"material": "Ti(0001) on Sr-ended SrHfO₃(101) (orthorhombic perovskite structure)", "family": "metal films on oxides and halides", "design": {"metal": "Ti(0001)", "substrate": "SrHfO3(101):Sr"}, "interface": "Ti(0001) on Sr-ended SrHfO₃(101) (orthorhombic perovskite structure)", "metal_structure": "hcp", "model": "A clean film on a clean face, at 0 K. It is strained to a common cell with at least six of its atoms to a layer, and never to a smaller one or a multiple of that, even where the two lattices match, so it usually meets the face at many different sites. The work of adhesion is the work to part them, or twice the metal's surface energy if that is less. The contact angle follows from it by the Young–Dupré equation.", "method": "r²SCAN+rVV10 with PAW at 450 eV, in the DFT code. The learned potential PET-MAD searched for the face's reconstruction and the film's placing, and DFT relaxed the lowest that it found, with the ceramic's lower half held and the film's outer layers rigid. There is no dipole correction. Each material's crystal and surface energy, and an insulator's band edges, were calculated once beforehand, and aren't among this design's timed runs.", "check_against_measurements": {"summary": "The work of adhesion was compared with published wetting, mostly read at second hand (Harding 1970, Ogino 1973, Li 1992, Gladkikh 2015, and others). Nearly all is of liquid drops, whose works were divided by 0.78, the median ratio of the liquids' measured tensions to the calculated surface energies. On 46 pairs, changes were 0.73 J/m² off, against 0.84 for predicting none, but changes of substrate alone were no better than predicting none, and Fe, Co and Ni on silica came out about 1 J/m² too low. So the least change is supported only for a change of metal. A single contact angle, fitted to all pairs, does better, at 0.60. Pairs that reacted in the laboratory were left out, though some are allowed here, such as Ti on MgO. The angle was not scored, and the height and the barrier are unchecked. Three pairs that were found later, on Y₂O₃ and BaTiO₃, were missed by 0.4 to 0.6 J/m², and leave those figures nearly as they are. Only 16 of the listed crystals were compared, so the rest are unchecked, as are films of Sb, Bi and compounds.", "properties": {"work of adhesion": {"bar": "missed, with an error in a change of 0.73 J/m² where at most 0.45 was allowed, and 73% of signs right where 80% were needed", "least_change_taken_as_resolved": "0.8 J/m²"}}, "failed": {"a work of adhesion's change between two substrates": "an error in a change of 0.68 J/m², against a bar of 0.45 and 0.60 for predicting no change"}}, "known_limit": "The work to part is the strained film's, while the metal's surface energy is the unstrained one. The contact angle, the cap on the work of adhesion and any interface energy therefore mix the two, and may be biased where the strain changes the film's area by over 5%, as it does in this cell. The size of that bias wasn't calculated.", "warnings": ["This face's ending names its highest atoms, or an ionic crystal's highest cation, which needn't make up its whole outer plane."], "work_of_adhesion_J_per_m2": 1.63, "work_to_part_J_per_m2": 1.63, "work_to_part_before_sides_relax_J_per_m2": 2.53, "work_to_part_by_PET_MAD_J_per_m2": 1.41, "given_back_as_sides_relax_J_per_m2": {"film": 0.65, "ceramic": 0.25}, "contact_angle_degrees": 109, "metal_surface_energy_J_per_m2": 2.4, "ceramic_surface_energy_mean_of_both_faces_J_per_m2": 1.5, "first_layer_above_highest_ceramic_atom_angstrom": 2.4, "first_layer_to_nearest_ceramic_atom": {"Ti–O": {"least_angstrom": 1.98, "mean_angstrom": 2.94, "film_atoms": 17, "film_atoms_near_the_least": 8, "near_means_within_angstrom": 0.35}, "Ti–Hf": {"least_angstrom": 4.06, "mean_angstrom": 4.73, "film_atoms": 17, "film_atoms_near_the_least": 8, "near_means_within_angstrom": 0.35}, "Ti–Sr": {"least_angstrom": 3.08, "mean_angstrom": 3.25, "film_atoms": 17, "film_atoms_near_the_least": 16, "near_means_within_angstrom": 0.35}}, "in_the_top_angstrom_of_a_cell_of_the_bare_face": "4 O and 4 Sr", "area_angstrom2": 132.8, "film_principal_strains": [0.0566, -0.0044], "angle_as_laid_between_film_shortest_in_plane_bond_and_face_shortest_repeat_degrees": 9.4, "k_mesh": [3, 2, 1], "electron_barrier_with_HSE06_edges_eV": 1.27, "ceramic_HSE06_gap_on_its_mesh_eV": 5.88, "barrier_range_over_the_middle_atoms_eV": 0.48, "barrier_definition": "The bulk's HSE06 conduction edge, lined up on the electrostatic potential at the slab's middle atoms, less the slab's r²SCAN+rVV10 Fermi level. The range is the span of those atoms' line-ups. That span is between single sites of a thin, relaxed slab, and isn't the mean's error. In 173 test designs the innermost atoms alone moved the mean by at most about 0.25 eV.", "bulk_HSE06_and_r2SCAN_edges_seconds_on_16_CPUs": 79, "crystals": ["SrHfO₃ is indexed in Pnma, with a = 5.781 Å, b = 8.139 Å, c = 5.754 Å, as DFT relaxed it. It started from the Materials Project's entry mp-3378, which PET-MAD relaxed first."], "structure_relaxed_by_PET_MAD": {"cell_angstrom": [[0.0, 8.139, 0.0], [-16.313, 0.0, 0.0], [0.0, 0.0, 30.952]], "elements": ["O", "O", "O", "O", "O", "O", "O", "O", "Hf", "Hf", "Hf", "Hf", "Hf", "Hf", "Hf", "Hf", "O", "O", "O", "O", "O", "O", "O", "O", "Sr", "Sr", "Sr", "Sr", "O", "O", "O", "O", "O", "O", "O", "O", "Sr", "Sr", "Sr", "Sr", "O", "O", "O", "O", "O", "O", "O", "O", "Hf", "Hf", "Hf", "Hf", "Hf", "Hf", "Hf", "Hf", "O", "O", "O", "O", "O", "O", "O", "O", "Sr", "Sr", "Sr", "Sr", "O", "O", "O", "O", "O", "O", "O", "O", "Sr", "Sr", "Sr", "Sr", "O", "O", "O", "O", "O", "O", "O", "O", "Hf", "Hf", "Hf", "Hf", "Hf", "Hf", "Hf", "Hf", "O", "O", "O", "O", "O", "O", "O", "O", "Sr", "Sr", "Sr", "Sr", "O", "O", "O", "O", "O", "O", "O", "O", "Sr", "Sr", "Sr", "Sr", "Ti", "Ti", "Ti", "Ti", "Ti", "Ti", "Ti", "Ti", "Ti", "Ti", "Ti", "Ti", "Ti", "Ti", "Ti", "Ti", "Ti", "Ti", "Ti", "Ti", "Ti", "Ti", "Ti", "Ti", "Ti", "Ti", "Ti", "Ti", "Ti", "Ti", "Ti", "Ti", "Ti", "Ti", "Ti", "Ti", "Ti", "Ti", "Ti", "Ti", "Ti", "Ti", "Ti", "Ti", "Ti", "Ti", "Ti", "Ti", "Ti", "Ti", "Ti", "Ti", "Ti", "Ti", "Ti", "Ti", "Ti", "Ti", "Ti", "Ti", "Ti", "Ti", "Ti", "Ti", "Ti", "Ti", "Ti", "Ti"], "positions_angstrom": [[-6.122, 2.038, 5.5], [-14.279, 2.038, 5.5], [-4.033, 4.129, 5.71], [-12.189, 4.129, 5.71], [-4.033, 8.087, 5.711], [-12.189, 8.087, 5.711], [-1.865, 6.107, 5.634], [-10.022, 6.107, 5.634], [-6.05, 0.064, 5.914], [-14.206, 0.064, 5.914], [-2.015, 8.111, 5.94], [-10.172, 8.111, 5.94], [-2.015, 4.103, 5.939], [-10.172, 4.103, 5.939], [-6.05, 4.012, 5.914], [-14.206, 4.012, 5.914], [-2.011, 2.037, 6.118], [-10.167, 2.037, 6.118], [-8.111, 0.047, 6.132], [-16.268, 0.047, 6.132], [-8.111, 4.029, 6.132], [-16.268, 4.029, 6.132], [-6.13, 6.108, 6.062], [-14.287, 6.108, 6.062], [-4.105, 6.106, 7.646], [-12.262, 6.106, 7.646], [-16.299, 6.106, 7.68], [-8.143, 6.106, 7.68], [-5.843, 3.756, 7.849], [-13.999, 3.756, 7.849], [-5.844, 0.319, 7.849], [-14.0, 0.319, 7.849], [-2.254, 7.852, 7.866], [-10.41, 7.852, 7.866], [-2.255, 4.36, 7.866], [-10.411, 4.36, 7.866], [-8.049, 2.038, 7.774], [-16.205, 2.038, 7.774], [-3.907, 2.037, 7.86], [-12.064, 2.037, 7.86], [-1.764, 2.035, 9.518], [-9.921, 2.035, 9.518], [-8.105, 4.385, 9.659], [-16.262, 4.385, 9.659], [-8.106, 7.824, 9.66], [-16.262, 7.824, 9.66], [-5.722, 6.105, 9.631], [-13.878, 6.105, 9.631], [-1.977, 0.008, 9.923], [-10.134, 0.008, 9.923], [-6.075, 0.005, 9.916], [-14.231, 0.005, 9.916], [-6.074, 4.066, 9.916], [-14.231, 4.066, 9.916], [-1.978, 4.063, 9.923], [-10.134, 4.063, 9.923], [-6.416, 2.035, 10.115], [-14.573, 2.035, 10.115], [-4.029, 0.302, 10.154], [-12.185, 0.302, 10.154], [-4.029, 3.768, 10.154], [-12.185, 3.768, 10.154], [-2.215, 6.104, 10.237], [-10.372, 6.104, 10.237], [-0.022, 6.097, 11.766], [-8.164, 6.121, 11.754], [-4.14, 6.123, 11.825], [-12.298, 6.075, 11.817], [-1.769, 3.802, 11.991], [-9.975, 3.709, 11.953], [-1.733, 0.371, 11.979], [-9.85, 0.28, 11.96], [-6.3, 7.871, 11.975], [-14.455, 7.793, 11.976], [-6.21, 4.414, 11.964], [-14.414, 4.316, 11.993], [-3.928, 2.05, 11.957], [-12.093, 2.022, 11.956], [-8.045, 2.032, 11.989], [-16.186, 2.054, 12.003], [-5.851, 2.063, 13.678], [-14.057, 1.966, 13.671], [-4.011, 4.253, 13.967], [-12.153, 4.164, 13.948], [-4.002, 7.957, 13.728], [-12.143, 7.915, 13.701], [-1.714, 6.172, 13.709], [-9.868, 6.056, 13.688], [-6.043, 8.181, 14.008], [-14.18, 8.075, 14.012], [-6.081, 4.1, 13.993], [-14.227, 3.999, 14.041], [-1.994, 0.053, 14.008], [-10.118, -0.069, 13.975], [-1.957, 4.16, 14.023], [-10.096, 4.044, 13.973], [-2.102, 2.101, 14.315], [-10.232, 1.98, 14.246], [-8.072, 0.134, 14.272], [-16.226, 0.144, 14.331], [-8.077, 3.824, 14.031], [-16.246, 3.903, 14.244], [-6.162, 6.133, 14.334], [-14.297, 6.031, 14.36], [-4.141, 6.198, 15.831], [-12.222, 5.968, 15.834], [-0.013, 6.211, 15.832], [-8.144, 6.116, 15.833], [-6.174, 3.8, 16.114], [-14.09, 3.463, 16.105], [-5.758, 0.408, 16.098], [-13.754, 0.084, 16.091], [-2.324, 8.007, 16.107], [-10.351, 7.701, 16.057], [-2.071, 4.663, 16.103], [-9.999, 4.285, 16.092], [-8.167, 2.049, 15.871], [-16.292, 2.024, 15.934], [-4.025, 2.24, 15.895], [-12.09, 1.965, 15.816], [-17.216, 10.735, 18.879], [-16.202, 8.008, 19.004], [-15.319, 13.445, 18.854], [-20.182, 11.186, 18.984], [-18.778, 8.127, 18.063], [-18.361, 13.11, 18.054], [-22.747, 11.994, 18.068], [-22.121, 8.608, 18.068], [-21.068, 14.247, 18.926], [-26.151, 12.365, 18.058], [-24.887, 9.789, 18.928], [-24.077, 14.753, 18.96], [-28.689, 13.462, 18.96], [-27.852, 10.165, 18.932], [-26.719, 7.673, 18.026], [-30.381, 11.296, 18.068], [-29.876, 8.132, 18.056], [-18.523, 12.194, 20.822], [-17.645, 9.306, 20.907], [-16.682, 14.43, 20.932], [-21.488, 12.626, 20.894], [-20.422, 9.415, 20.753], [-19.316, 15.026, 20.779], [-24.235, 12.839, 20.736], [-23.015, 10.296, 20.704], [-22.419, 7.47, 20.861], [-26.845, 13.785, 20.748], [-26.238, 10.946, 20.899], [-25.354, 7.998, 20.877], [-30.185, 14.41, 20.868], [-29.174, 11.423, 20.845], [-28.147, 8.166, 20.734], [-15.624, 11.672, 20.873], [-30.813, 9.122, 20.675], [-17.219, 10.947, 23.138], [-16.26, 8.074, 23.138], [-15.3, 13.341, 23.138], [-20.098, 11.426, 23.138], [-19.138, 8.553, 23.138], [-18.179, 13.82, 23.138], [-22.976, 11.905, 23.138], [-22.017, 9.032, 23.138], [-21.057, 14.298, 23.138], [-25.855, 12.383, 23.138], [-24.896, 9.511, 23.138], [-23.936, 14.777, 23.138], [-28.734, 12.862, 23.138], [-27.774, 9.99, 23.138], [-26.815, 7.117, 23.138], [-30.653, 10.468, 23.138], [-29.693, 7.596, 23.138], [-18.498, 12.064, 25.452], [-17.539, 9.192, 25.452], [-16.579, 14.458, 25.452], [-21.377, 12.543, 25.452], [-20.418, 9.67, 25.452], [-19.458, 14.937, 25.452], [-24.256, 13.022, 25.452], [-23.296, 10.149, 25.452], [-22.337, 7.276, 25.452], [-27.135, 13.501, 25.452], [-26.175, 10.628, 25.452], [-25.215, 7.755, 25.452], [-30.013, 13.979, 25.452], [-29.054, 11.107, 25.452], [-28.094, 8.234, 25.452], [-15.62, 11.586, 25.452], [-30.973, 8.713, 25.452]]}, "structure_relaxed_by_DFT": {"cell_angstrom": [[0.0, 8.139, 0.0], [-16.313, 0.0, 0.0], [0.0, 0.0, 30.952]], "elements": ["O", "O", "O", "O", "O", "O", "O", "O", "Hf", "Hf", "Hf", "Hf", "Hf", "Hf", "Hf", "Hf", "O", "O", "O", "O", "O", "O", "O", "O", "Sr", "Sr", "Sr", "Sr", "O", "O", "O", "O", "O", "O", "O", "O", "Sr", "Sr", "Sr", "Sr", "O", "O", "O", "O", "O", "O", "O", "O", "Hf", "Hf", "Hf", "Hf", "Hf", "Hf", "Hf", "Hf", "O", "O", "O", "O", "O", "O", "O", "O", "Sr", "Sr", "Sr", "Sr", "O", "O", "O", "O", "O", "O", "O", "O", "Sr", "Sr", "Sr", "Sr", "O", "O", "O", "O", "O", "O", "O", "O", "Hf", "Hf", "Hf", "Hf", "Hf", "Hf", "Hf", "Hf", "O", "O", "O", "O", "O", "O", "O", "O", "Sr", "Sr", "Sr", "Sr", "O", "O", "O", "O", "O", "O", "O", "O", "Sr", "Sr", "Sr", "Sr", "Ti", "Ti", "Ti", "Ti", "Ti", "Ti", "Ti", "Ti", "Ti", "Ti", "Ti", "Ti", "Ti", "Ti", "Ti", "Ti", "Ti", "Ti", "Ti", "Ti", "Ti", "Ti", "Ti", "Ti", "Ti", "Ti", "Ti", "Ti", "Ti", "Ti", "Ti", "Ti", "Ti", "Ti", "Ti", "Ti", "Ti", "Ti", "Ti", "Ti", "Ti", "Ti", "Ti", "Ti", "Ti", "Ti", "Ti", "Ti", "Ti", "Ti", "Ti", "Ti", "Ti", "Ti", "Ti", "Ti", "Ti", "Ti", "Ti", "Ti", "Ti", "Ti", "Ti", "Ti", "Ti", "Ti", "Ti", "Ti"], "positions_angstrom": [[-6.122, 2.038, 5.5], [-14.279, 2.038, 5.5], [-4.033, 4.129, 5.71], [-12.189, 4.129, 5.71], [-4.033, 8.087, 5.711], [-12.189, 8.087, 5.711], [-1.865, 6.107, 5.634], [-10.022, 6.107, 5.634], [-6.05, 0.064, 5.914], [-14.206, 0.064, 5.914], [-2.015, 8.111, 5.94], [-10.172, 8.111, 5.94], [-2.015, 4.103, 5.939], [-10.172, 4.103, 5.939], [-6.05, 4.012, 5.914], [-14.206, 4.012, 5.914], [-2.011, 2.037, 6.118], [-10.167, 2.037, 6.118], [-8.111, 0.047, 6.132], [-16.268, 0.047, 6.132], [-8.111, 4.029, 6.132], [-16.268, 4.029, 6.132], [-6.13, 6.108, 6.062], [-14.287, 6.108, 6.062], [-4.105, 6.106, 7.646], [-12.262, 6.106, 7.646], [-16.299, 6.106, 7.68], [-8.143, 6.106, 7.68], [-5.843, 3.756, 7.849], [-13.999, 3.756, 7.849], [-5.844, 0.319, 7.849], [-14.0, 0.319, 7.849], [-2.254, 7.852, 7.866], [-10.41, 7.852, 7.866], [-2.255, 4.36, 7.866], [-10.411, 4.36, 7.866], [-8.049, 2.038, 7.774], [-16.205, 2.038, 7.774], [-3.907, 2.037, 7.86], [-12.064, 2.037, 7.86], [-1.764, 2.035, 9.518], [-9.921, 2.035, 9.518], [-8.105, 4.385, 9.659], [-16.262, 4.385, 9.659], [-8.106, 7.824, 9.66], [-16.262, 7.824, 9.66], [-5.722, 6.105, 9.631], [-13.878, 6.105, 9.631], [-1.977, 0.008, 9.923], [-10.134, 0.008, 9.923], [-6.075, 0.005, 9.916], [-14.231, 0.005, 9.916], [-6.074, 4.066, 9.916], [-14.231, 4.066, 9.916], [-1.978, 4.063, 9.923], [-10.134, 4.063, 9.923], [-6.416, 2.035, 10.115], [-14.573, 2.035, 10.115], [-4.029, 0.302, 10.154], [-12.185, 0.302, 10.154], [-4.029, 3.768, 10.154], [-12.185, 3.768, 10.154], [-2.215, 6.104, 10.237], [-10.372, 6.104, 10.237], [-0.004, 6.094, 11.782], [-8.162, 6.119, 11.777], [-4.144, 6.115, 11.841], [-12.31, 6.064, 11.847], [-1.769, 3.799, 11.958], [-9.973, 3.71, 11.928], [-1.735, 0.386, 11.948], [-9.862, 0.291, 11.933], [-6.304, 7.861, 11.939], [-14.452, 7.786, 11.948], [-6.222, 4.431, 11.93], [-14.419, 4.322, 11.962], [-3.9, 2.056, 11.977], [-12.078, 2.018, 11.971], [-8.051, 2.026, 12.002], [-16.184, 2.056, 12.024], [-5.85, 2.069, 13.624], [-14.042, 1.965, 13.608], [-4.025, 4.282, 13.89], [-12.158, 4.171, 13.913], [-4.01, 7.948, 13.69], [-12.15, 7.914, 13.659], [-1.721, 6.18, 13.638], [-9.892, 6.059, 13.646], [-6.044, 8.194, 13.979], [-14.179, 8.089, 14.014], [-6.092, 4.107, 13.973], [-14.237, 3.985, 14.038], [-2.002, 0.048, 13.987], [-10.136, -0.065, 13.961], [-1.972, 4.183, 14.005], [-10.097, 4.051, 13.965], [-2.153, 2.109, 14.252], [-10.258, 1.984, 14.197], [-8.082, 0.151, 14.191], [-16.231, 0.166, 14.266], [-8.08, 3.81, 13.954], [-16.262, 3.886, 14.169], [-6.194, 6.141, 14.279], [-14.313, 6.028, 14.305], [-4.17, 6.224, 15.808], [-12.229, 5.965, 15.806], [0.005, 6.211, 15.81], [-8.158, 6.173, 15.807], [-6.183, 3.777, 16.063], [-14.152, 3.405, 16.048], [-5.781, 0.442, 16.035], [-13.744, 0.078, 16.063], [-2.291, 7.999, 16.067], [-10.364, 7.678, 16.021], [-2.084, 4.72, 16.035], [-9.944, 4.304, 16.051], [-8.141, 2.046, 15.812], [-16.373, 2.037, 15.888], [-4.037, 2.273, 15.879], [-12.098, 1.976, 15.801], [-17.246, 10.787, 18.83], [-16.189, 8.105, 18.927], [-15.387, 13.464, 18.852], [-20.117, 11.338, 18.918], [-18.741, 8.124, 18.043], [-18.344, 13.174, 18.01], [-22.733, 11.966, 18.035], [-22.178, 8.642, 18.015], [-21.082, 14.257, 18.854], [-26.084, 12.363, 18.03], [-24.943, 9.658, 18.82], [-24.006, 14.812, 18.849], [-28.771, 13.272, 18.87], [-27.864, 10.235, 18.832], [-26.773, 7.637, 18.012], [-30.482, 11.236, 18.031], [-29.83, 8.183, 18.081], [-18.517, 12.268, 20.79], [-17.719, 9.307, 20.843], [-16.726, 14.516, 20.861], [-21.549, 12.637, 20.827], [-20.484, 9.502, 20.666], [-19.383, 15.065, 20.742], [-24.295, 12.941, 20.692], [-23.14, 10.318, 20.663], [-22.424, 7.516, 20.796], [-26.991, 13.764, 20.711], [-26.249, 10.963, 20.794], [-25.385, 7.942, 20.802], [-30.13, 14.435, 20.784], [-29.227, 11.369, 20.784], [-28.13, 8.279, 20.711], [-15.648, 11.635, 20.828], [-30.853, 9.062, 20.737], [-17.24, 10.96, 23.049], [-16.28, 8.087, 23.049], [-15.32, 13.354, 23.049], [-20.118, 11.438, 23.049], [-19.159, 8.566, 23.049], [-18.199, 13.832, 23.049], [-22.997, 11.917, 23.049], [-22.038, 9.044, 23.049], [-21.078, 14.311, 23.049], [-25.876, 12.396, 23.049], [-24.916, 9.523, 23.049], [-23.957, 14.79, 23.049], [-28.754, 12.875, 23.049], [-27.795, 10.002, 23.049], [-26.835, 7.129, 23.049], [-30.674, 10.481, 23.049], [-29.714, 7.608, 23.049], [-18.519, 12.077, 25.362], [-17.56, 9.204, 25.362], [-16.6, 14.471, 25.362], [-21.398, 12.556, 25.362], [-20.438, 9.683, 25.362], [-19.479, 14.95, 25.362], [-24.276, 13.034, 25.362], [-23.317, 10.162, 25.362], [-22.357, 7.289, 25.362], [-27.155, 13.513, 25.362], [-26.196, 10.64, 25.362], [-25.236, 7.768, 25.362], [-30.034, 13.992, 25.362], [-29.074, 11.119, 25.362], [-28.115, 8.247, 25.362], [-15.64, 11.598, 25.362], [-30.993, 8.725, 25.362]]}, "run_times": ["search of a film's placings with PET-MAD (188 atoms): 178 s on 16 vCPUs (Intel Xeon).", "r²SCAN+rVV10 relaxation of a slab, 5 runs (68 to 188 atoms): 127 to 1,740 s each on 16 vCPUs (AMD EPYC, Intel Xeon).", "r²SCAN+rVV10 levels of a slab (188 atoms): 266 s on 16 vCPUs (AMD EPYC)."]}